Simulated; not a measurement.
{"formula": "La2Pd4ZnGa3", "space_group": "P-4m2", "property": "orbital make-up of the electronic states", "method": {"name": "r²SCAN, with Löwdin's projections of the states", "program": "our DFT code", "known_error": "In our tests on 61 crystals, our DFT code and VASP agreed within 0.05 eV on a centre and 1 point on a share nine times in ten, but another choice of orbitals often changes a share by 10 to 60% of itself, and typically moves a centre by 0.1 eV, or by 0.3 for an early metal's d and 0.7 for a metal's p."}, "notes": ["Our DFT code projects the states on free atoms' orbitals, made orthogonal by Löwdin's method, and our own script averages over energy, so counts and shares are approximate.", "A shell's centre is the mean energy of the middle 80% of its filled states, over all its element's atoms, and its marks are the means around their 10% and 90% points. Its count includes its share of the bonds, so a formally empty shell has one too.", "In our tests against measurement (in arXiv:1505.05245 and arXiv:2007.11150), r²SCAN put the d states of Zn and Cd 1.6 to 3.2 eV too high.", "Energies are from the Fermi level, and states are counted down to −12 eV, or −17 for La 5d, Zn 3d, Ga 4s and Ga 4p. A shell may have gaps between its marks, so its centre is a mean and needn't be a level. Weight in a distant band can pull a mark far out, and the centre too.", "Densities of states are of both spins, and are converged to about 5%, except beside narrow peaks and in dips. Those at the Fermi level are averaged over about 0.1 eV, so beside a steep edge they take in its tail.", "The rest of the states lies in shells that aren't named, such as most elements' outer s, or in no orbital, as between the atoms. Most metals' empty p shells aren't projected on, so their neighbours' counts and shares take in part of that weight.", "The d shell of La is wide enough to take in part of the neighbours' states, so its weight in the filled states and at the Fermi level can be too high.", "The f shell of La is empty in the free atom, so its count is mixed in from other states, and its weight in the filled states and at the Fermi level depends much on the projection."], "values": {"filled_shells": {"La 5d": {"electrons_per_atom": 2.0, "centre_eV": -2.44, "lower_mark_eV": -6.5, "upper_mark_eV": -0.2}, "La 4f": {"electrons_per_atom": 0.2, "centre_eV": -1.87, "lower_mark_eV": -4.8, "upper_mark_eV": -0.2}, "Pd 4d": {"electrons_per_atom": 9.3, "centre_eV": -3.41, "lower_mark_eV": -4.7, "upper_mark_eV": -2.3}, "Zn 3d": {"electrons_per_atom": 10.0, "centre_eV": -7.41, "lower_mark_eV": -7.6, "upper_mark_eV": -7.0}, "Ga 4s": {"electrons_per_atom": 1.2, "centre_eV": -6.62, "lower_mark_eV": -8.0, "upper_mark_eV": -1.8}, "Ga 4p": {"electrons_per_atom": 2.2, "centre_eV": -2.61, "lower_mark_eV": -5.1, "upper_mark_eV": -0.3}}, "states_at_the_fermi_level_per_eV_per_atom": 0.65, "mean_states_per_eV_per_atom_in_ranges_from_the_fermi_level": {"−1.5 to 0 eV": 0.46, "−0.3 to 0 eV": 0.65, "0 to 0.3 eV": 0.66, "0 to 1.5 eV": 0.55}, "shares_at_the_fermi_level_percent": {"Ga 4p": 36, "La 5d": 32, "Pd 4d": 15, "La 4f": 3, "Ga 4s": 2, "the rest": 11}, "states_at_the_fermi_level_per_eV_per_atom_of_its_element": {"La 5d": 1.04, "La 4f": 0.11, "Pd 4d": 0.25, "Zn 3d": 0.012, "Ga 4s": 0.05, "Ga 4p": 0.79}}, "structure": {"cell": {"a": 4.417, "c": 10.021}, "sites": [["La", "2g", 0, 0.5, 0.2491], ["Pd", "1a", 0, 0, 0], ["Pd", "1b", 0.5, 0.5, 0], ["Pd", "2g", 0, 0.5, 0.6275], ["Zn", "1c", 0.5, 0.5, 0.5], ["Ga", "1d", 0, 0, 0.5], ["Ga", "2g", 0, 0.5, 0.877]], "relaxed_in": "r²SCAN", "starting_structure": "a calculated one from the Alexandria database"}, "ground_state": {"method": "r²SCAN", "program": "our DFT code", "energy_above_hull_meV_per_atom": 0, "magnetic_order": "none"}, "notes_on_the_results": {"notes": ["Within 1.5 eV of the Fermi level the density of states, per eV and atom and averaged over about 0.1 eV, is highest (0.72) at +0.60 eV. Within 1.5 eV of the Fermi level it is lowest (0.29) at −1.05 eV."]}, "run_times": {"this_property": ["Our DFT code, r²SCAN single point with density of states (10 atoms, 256 k-points, 1,575-point k-mesh for the density of states): 38 s on 16 vCPUs (AMD EPYC)."]}}